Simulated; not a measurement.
{"formula": "CsRbCdF4", "space_group": "I4mm", "property": "relaxed structure and formation energy", "method": {"name": "r²SCAN", "program": "dft", "known_error": "On oxides and halides in our tests, it missed measured formation enthalpies by 0.07 eV per atom and volumes by 1% on average. Its competing phases and elements may have used any of our builds. Put on one zero, their energies agreed within 0.13 meV per atom in nine of ten, but about one magnetic run in fifty ended in another state."}, "notes": ["A learned potential took the relaxation's first steps, and DFT finished it. No distortion of lower symmetry was looked for, except any that an order of spins or orbitals brings, so the crystal may be unstable against one.", "The hull is built from a list of measured and predicted phases of these elements, in the same method. Most of those were relaxed by a learned potential and then loosely by DFT, which in a few left the potential's cell as it was.", "A label such as F1 counts that element's sites, in the structure's order.", "The formation energy is relative to bcc Cs, bcc Rb, hcp Cd and F₂ molecules.", "Our list of phases has no other structure of this formula, so none was compared.", "The gap of a halide in r²SCAN is typically 25 to 35% too narrow, by our tests."], "structure": {"cell": {"a": 4.448, "c": 14.324}, "sites": [["Cs", "2a", 0, 0, 0], ["Rb", "2a", 0, 0, 0.291], ["Cd", "2a", 0, 0, 0.6478], ["F", "2a", 0, 0, 0.4925], ["F", "2a", 0, 0, 0.8016], ["F", "4b", 0, 0.5, 0.153]], "relaxed_in": "r²SCAN", "before_relaxation": {"source": "a calculated one from the Alexandria database", "space_group": "I4mm", "cell": {"a": 4.541, "c": 14.495}, "sites": [["Cs", "2a", 0, 0, 0], ["Rb", "2a", 0, 0, 0.2915], ["Cd", "2a", 0, 0, 0.6482], ["F", "2a", 0, 0, 0.4923], ["F", "2a", 0, 0, 0.8024], ["F", "4b", 0, 0.5, 0.1525]]}}, "values": {"formation_energy_eV_per_atom": -2.769, "energy_above_hull_meV_per_atom": 4, "cohesive_energy_eV_per_atom": 3.63, "band_gap_eV": 4.76, "gap_is_direct": false, "least_direct_gap_eV": 5.65, "density_g_per_cm3": 4.77, "volume_Å3_per_atom": 20.24, "magnetic_order": "none", "dimensions_of_bonding": 3, "is_polar": true, "nearest_neighbours_Å": {"Cd–F": 2.2, "Cs–F": 2.84, "Rb–F": 2.89}, "neighbours": {"Cs": "9 F (1 at 2.84, 4 at 3.12 and 4 at 3.15 Å)", "Rb": "9 F (1 at 2.89, 4 at 2.98 and 4 at 3.15 Å)", "Cd": "6 F (1 at 2.20 and 5 at 2.23 Å) [CdF₆ octahedron]", "F1": "1 Cd at 2.23 Å, 1 Rb at 2.89 Å and 4 Cs at 3.15 Å", "F2": "1 Cd at 2.20 Å, 1 Cs at 2.84 Å and 4 Rb at 3.15 Å", "F3": "2 Cd at 2.23 Å (176° apart), 2 Rb at 2.98 Å and 2 Cs at 3.12 Å"}, "shortest_distances_of_other_pairs_Å": {"Rb–Cd": 3.75, "Cs–Cd": 3.79}, "lowest_mixture_of_other_formulas": [{"formula": "Cs2CdF4", "space_group": "I4/mmm", "share_of_atoms": 0.5, "formation_energy_eV_per_atom": -2.783, "structure_is_by_analogy": true}, {"formula": "Rb2CdF4", "space_group": "I4/mmm", "share_of_atoms": 0.5, "formation_energy_eV_per_atom": -2.763, "structure_is_by_analogy": true}], "energy_above_that_mixture_meV_per_atom": 4}, "notes_on_the_results": {"notes": ["Through its 6 F, Cd shares corners with 4 Cd (Cd–F–Cd 176°). That count leaves out Cs and Rb.", "No moments survive from a start with parallel spins.", "The band gap is indirect, from the zone-boundary point k = (0.5, 0.5, 0) to Γ. The least direct gap lies at Γ. Here k is in the reciprocal axes of the conventional cell."]}, "run_times": {"relaxation_and_ground_state": ["The learned potential PET-MAD, first guess at the structure, which DFT may not use (7 atoms): 10 s on 4 vCPUs (AMD EPYC).", "r²SCAN single point, 2 runs (7 atoms): 7 s (75 k-points, spin-polarised) and 14 s (288 k-points) on 4 vCPUs (Intel Xeon).", "r²SCAN relaxation (7 atoms, 75 k-points, 4 steps): 9 s on 4 vCPUs (Intel Xeon).", "r²SCAN single point with band energies, 2 runs (7 atoms, 75 k-points): 9 s (bands at 7 k-points) and 14 s (bands at 54 k-points) on 4 vCPUs (Intel Xeon).", "Together these used 4.2 vCPU-minutes."]}}